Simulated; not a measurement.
{"formula": "LiCdP", "space_group": "F-43m", "property": "relaxed structure and ground state", "method": {"name": "PBEsol", "program": "dft", "in_general": "The crystal is relaxed with density functional theory in a plane-wave PAW code, using PBEsol, a GGA functional, with spin. DFT starts from a learned potential's guess (PET-MAD or PET-OMat) where that lies near the starting structure, and from the starting structure too where the guess goes far. A few collinear magnetic orders are tried wherever a moment survives, and the relaxation keeps the starting symmetry unless such an order lowers it. All this is at 0 K, for perfectly ordered crystals, without zero-point energy, spin–orbit coupling, a Hubbard U or long-range dispersion forces."}, "values": {"volume_Å3_per_atom": 18.32, "density_g_per_cm3": 4.54, "formation_energy_eV_per_atom": -0.476, "band_gap_eV": 0.65, "least_direct_gap_eV": 0.65, "magnetic_order": "none"}, "structure": {"cell": {"a": 6.036}, "sites": [["Li", "4a", 0, 0, 0], ["Cd", "4b", 0.5, 0.5, 0.5], ["P", "4c", 0.25, 0.25, 0.25]], "relaxed_in": "PBEsol", "starting_structure": "a calculated one from the Open Quantum Materials Database", "before_relaxation": {"space_group": "F-43m", "cell": {"a": 6.094}, "sites": [["Li", "4a", 0, 0, 0], ["Cd", "4b", 0.5, 0.5, 0.5], ["P", "4c", 0.25, 0.25, 0.25]]}}, "notes_on_the_results": {"notes": ["Relaxed LiCdP: space group F-43m, 3 atoms in the primitive cell, 18.32 Å³ per atom, 4.54 g/cm³", "Neighbours: Li has 4 P at 2.61 Å and 6 Cd at 3.02 Å [LiP₄ tetrahedron]. Cd has 4 P at 2.61 Å and 6 Li at 3.02 Å [CdP₄ tetrahedron]. P has 4 Li at 2.61 Å and 4 Cd at 2.61 Å [PLi₄Cd₄ cube].", "Formation energy: −0.476 eV per atom, from bcc Li (space group Im-3m), hcp Cd (space group P6_3/mmc) and black P (space group Cmce; measured enthalpies usually start from red P or else from white P, which lies higher).", "Magnetism: no moments survive from a start with parallel spins.", "Band gap (PBEsol): 0.65 eV, direct, at Γ."]}, "run_times": {"this_calculation": ["The learned potential PET-MAD, first guess at the structure, which DFT may not use (3 atoms): 7 s on 4 vCPUs (AMD EPYC).", "PBEsol single point, 3 runs (3 atoms): from 3 s (6×6×6 k-mesh, spin-polarised) to 4 s (9×9×9 k-mesh) on 4 vCPUs (AMD EPYC), summing to 10 s.", "PBEsol relaxation (3 atoms, 7×7×7 k-mesh, 4 steps): 4 s on 4 vCPUs (AMD EPYC).", "PBEsol single point with band energies, 2 runs (3 atoms, 432 k-points): 3 s (bands at 8 k-points) and 5 s (bands at 83 k-points) on 4 vCPUs (AMD EPYC).", "Together these used 1.9 vCPU-minutes."]}}